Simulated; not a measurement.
{"formula": "BaZn3Sn4O12", "space_group": "Im-3", "property": "point defect", "of": {"defect": "Sn on Zn's site"}, "method": {"name": "DD-RSH-CAM supercell at one k-point, with the atoms held where r²SCAN left them after a search in PBEsol, and corrected for its size", "program": "VASP 6.6.1, with our DFT code for the band gap and the permittivities, and pydefect 0.10.1 for the correction"}, "notes": ["Charges from +2 to 0 were calculated, in a supercell of 80 atoms whose images lie 11.0 Å apart. There, at one mean-value k-point, away from Γ, VASP relaxed nine defect structures with PBEsol, and then, with r²SCAN, the best at each charge that the defect held. A relaxation stops, often at its first step in the second functional, once it is predicted to gain under 4 meV more in the first or 8 meV in the second, and that gain is counted. One that runs out of steps may have up to 50 meV left. The size correction (after Kumagai and Oba) uses a static permittivity of 22.", "VASP then ran DD-RSH-CAM on three of the defect's structures and on the perfect cell, with the atoms held. Those are the states that were stable in r²SCAN or might become so, and the hybrid hasn't tested any other charge. The valence-band top is the perfect cell's highest level, moved by r²SCAN's step from its k-point to the true top, and the gap of 4.1 eV is DD-RSH-CAM's by our DFT code. These values leave out spin–orbit coupling, which hardly changes the ground state's gap. DD-RSH-CAM's share of exact exchange falls from 100% at short range to 22% at long range, which is the inverse of the crystal's electronic permittivity, and is half way between at 0.3 Å.", "Only the nearest neighbours are listed, so longer bonds may be left out.", "The remaining notes are on the crystal's structure and ground state.", "The gap of an oxide of Zn, Cd, In or tetravalent Sn in r²SCAN is often half the real one."], "caution": "Some of these results are doubtful; see the notes after them.", "values": {"host_band_gap_eV": 4.11, "stable_charges": [2, 1, 0], "further_charges_may_be_stable": true, "transition_levels": [{"charges": "+2/+1", "above_valence_band_eV": 4.08, "below_conduction_band_eV": 0.03, "kind": "shallow donor"}, {"charges": "+1/0", "above_valence_band_eV": 4.11, "below_conduction_band_eV": 0.0, "kind": "shallow donor"}]}, "structure": {"cell": {"a": 7.794}, "sites": [["Ba", "2a", 0, 0, 0], ["Zn", "6b", 0, 0.5, 0.5], ["Sn", "8c", 0.25, 0.25, 0.25], ["O", "24g", 0, 0.1814, 0.3104]], "relaxed_in": "r²SCAN", "starting_structure": "a calculated one from the Alexandria database"}, "ground_state": {"method": "r²SCAN", "program": "our DFT code", "energy_above_hull_meV_per_atom": 79, "magnetic_order": "none"}, "notes_on_the_results": {"notes": ["As the Fermi level rises through the gap, the defect's charge goes from +2 to +1, then 0. (+2/+1) is shallow: no deeper state of its electron was found, and a hydrogen-like model with a calculated band mass of 0.24 free-electron masses binds it by roughly 0.027 eV. (+1/0) is shallow: no deeper state of its electron was found, and a hydrogen-like model with a calculated band mass of 0.24 free-electron masses binds it by under 0.01 eV. No negative state was found to be stable in the gap.", "Counting from the valence-band top, the study from r²SCAN's energies, in HSE06's gap of 3.0 eV, has (+2/+1) shallow, about 0.027 eV from the conduction-band bottom by a hydrogen-like model; (+1/0) shallow, under 0.01 eV from the conduction-band bottom by a hydrogen-like model.", "At a charge of +2, it has 6 O at 2.09 to 2.20 Å, where Zn had 4 O at 2.04 Å, and lies 0.5 Å off the site.", "In DD-RSH-CAM some of the charge is in a band at a charge of +1, so that state is left out.", "No run was made at a negative charge, since the search stops where PBEsol shows no level of the defect's own for more electrons, so such a state isn't ruled out.", "These further numbers aren't settled. A state at a charge of +1 isn't counted, since some of the charge is in a band. If it is counted, then by DD-RSH-CAM's own states, at +2, +1 and 0, (+2/+1) lies 0.10 eV inside the conduction band. The energy of so spread an electron depends on the cell. At its one k-point, the perfect crystal's lowest empty level lies 0.95 eV above the conduction-band bottom, and the electron gains up to 0.41 eV by exchange with itself.", "A shallow level's depth isn't the hybrid's own, since the model takes its mass and permittivity from the study in r²SCAN. In our tests on nine oxides of Zn, Cd or main-group metals, DD-RSH-CAM's gap was always wider than the measured one, by 0.7 eV on average. So this gap may be too wide, and levels may lie nearer one edge or both than is given."], "on_the_method": {"known_error": "This sort of defect wasn't checked systematically, but donors' levels deeper than 0.1 eV were 0.4 eV from measured ones on average, and anion vacancies' 0.2 eV."}}, "run_times": {"this_property": ["Our DFT code, r²SCAN DFPT permittivity and Born charges with their ground state (20 atoms, 4×4×4 k-mesh, further k-points of its own for the field's response): 25 s on 16 vCPUs (Intel Xeon).", "Our DFT code, RPA@r²SCAN dielectric matrix at one q-point with its ground state (20 atoms, 2 k-points, 987 empty bands, 150 eV screening cutoff): 28 s on 16 vCPUs (Intel Xeon).", "Our DFT code, DD-RSH-CAM single point (20 atoms, 32 k-points): 73 s on 16 vCPUs (Intel Xeon).", "Our DFT code, DD-RSH-CAM's screened stand-in single point with band energies (20 atoms, 32 k-points, bands at 1 k-point): 70 s on 16 vCPUs (Intel Xeon).", "Our DFT code, r²SCAN single point (20 atoms, 32 k-points): 7 s on 4 vCPUs (Intel Xeon).", "Our DFT code, HSE06 single point with band energies (20 atoms, 32 k-points, bands at 1 k-point): 53 s on 16 vCPUs (Intel Xeon).", "Our DFT code, r²SCAN single point with band energies (20 atoms, 5×5×5 k-mesh, bands at 4 k-points): 11 s on 4 vCPUs (Intel Xeon).", "Our DFT code, r²SCAN DFPT Γ-point phonons, permittivity and Born charges with their ground state (20 atoms, 4×4×4 k-mesh, further k-points of its own for the field's response): 71 s on 16 vCPUs (Intel Xeon).", "Our DFT code, r²SCAN DFPT Γ-point phonons with their ground state (20 atoms, 256 k-points): 1.7 min on 16 vCPUs (Intel Xeon).", "pydefect, finite-size charge corrections, 10 runs: 2 to 3 s each on 4 vCPUs, summing to 27 s.", "Its runs, timed or not, include those on the perfect crystal, and the semilocal search for the defect's structures."]}}